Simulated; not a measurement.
{"formula": "CdSiP2", "space_group": "I-42d", "property": "the elastic constants, and the bulk, shear and Young's moduli, in HSE06+D3", "method": {"name": "small strains in HSE06, starting from the crystal as relaxed in HSE06+D3", "program": "dft", "run_in": "HSE06+D3", "as_run": ["The DFT code strained the relaxed crystal in HSE06+D3. Its stresses are corrected for a coarse k-mesh by runs of r²SCAN+rVV10."], "in_general": "The crystal is relaxed in HSE06, with D3 dispersion if its ground state is in HSE06+D3 or has layers, chains or molecules, and strained slightly along each independent direction, in its magnetic order. Each cell's atoms are relaxed on a coarse k-mesh, and r²SCAN's change of stress on a fine one corrects for that, except in magnetic, correlated or nearly gapless insulators. The moduli are Hill's means at 0 K. The DFT code relaxes the crystal and each strained cell's atoms, and gives the stresses. Our own scripts combine them and fit the constants."}, "notes": ["The DFT code strained the relaxed crystal in HSE06+D3. Its stresses are corrected for a coarse k-mesh by runs of r²SCAN+rVV10."], "structure": {"cell": {"a": 5.625, "c": 10.35}, "sites": [["Cd", "4a", 0, 0, 0], ["Si", "4b", 0, 0, 0.5], ["P", "8d", 0.2954, 0.25, 0.125]], "relaxed_in": "HSE06+D3", "starting_structure": "a calculated one from the Open Quantum Materials Database"}, "values": {"bulk_modulus_in_HSE06+D3_in_GPa": 92, "shear_modulus_in_HSE06+D3_in_GPa": 44, "Young's_modulus_in_HSE06+D3_in_GPa": 113}, "notes_on_the_results": {"notes": ["Elastic constants in GPa (atoms relaxed under strains of about 1%, x along a and y in the plane of a and b): C₁₁ = 137, C₁₂ = 67.6, C₁₃ = 75.0, C₃₃ = 117, C₄₄ = 59.5, C₆₆ = 56.6.", "A polycrystal, by Hill's mean: bulk modulus 91.7 GPa, shear modulus 43.7 GPa, Young's modulus 113 GPa, Poisson's ratio 0.29.", "Held at the hybrid's lattice and not its own, and with its atoms relaxed, r²SCAN+rVV10 gives a bulk modulus of 96.7 GPa and a shear modulus of 42.1 GPa."]}, "run_times": {"this_calculation": ["r²SCAN+rVV10 relaxation in a fixed cell for the elastic constants (8 atoms, 5×5×5 k-mesh, 3 steps): 34 s on 4 vCPUs (Intel Xeon).", "r²SCAN+rVV10 relaxation in a fixed cell for the elastic constants, 4 runs (8 atoms, 5×5×5 k-mesh): from 16 s (5 steps) to 31 s (6 steps) on 16 vCPUs (AMD EPYC), summing to 94 s.", "HSE06+D3 relaxation in a fixed cell for the elastic constants, 4 runs (8 atoms, 32 k-points): from 32 s (2 steps) to 2.8 min (3 steps) on 16 vCPUs, summing to 5.6 min.", "r²SCAN+rVV10 single point for the elastic constants, 8 runs (8 atoms): from 17 s (32 k-points) to 26 s (5×5×5 k-mesh) on 4 vCPUs (Intel Xeon), summing to 2.8 min.", "Together these used 2.1 vCPU-hours."]}}